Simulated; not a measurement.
{"material": "amorphous SiO₂/largely crystalline HfO₂ with an oxide layer of 75% Ti and 25% Pm", "family": "dipole layers between amorphous silica and largely crystalline hafnia", "design": {"dopant": "Ti", "codopant": "Pm", "share": 25}, "added_cations_1e14_per_cm2": {"Pm": 1.81, "Ti": 5.44}, "method": "Learned potentials made this structure. NEP89 quenched the two films, and PET-MAD relaxed them, and then, with every mass set to 25 u, melted the middle of the stack at 5000 K, held it at 3200 K for 4.5 ps, cooled it to 1400 K in 9 ps and then to 100 K, and relaxed it. r²SCAN in our DFT code at 500 eV (PAW, Γ point, dipole correction) then relaxed it for up to 12 steps, towards 0.12 eV/Å. Atoms tagged 0 stayed where the potentials put them, and those tagged 2 moved as one body. The undoped stacks' and crystalline oxides' values were calculated beforehand in our DFT code, with the same PAW files. A threshold shift is the vacuum step of a blank, which is the same stack with a layer of HfO₂, less this stack's. The learned potential is poor for open 4f shells, so it melted La in place of Pm, and only the DFT relaxation tells the two apart. There Pm is trivalent, with its 4f electrons held in the core, so their levels are left out of the gap.", "check_against_measurements": "This method missed its check: for six elements, differences between mean shifts were 0.32 V off, where 0.25 was allowed and predicting no change gives 0.44. That supports a large change's direction, and not its size. The other quantities are unchecked. No measured shift was compared for Pm. Measured with Ti alone, in other stacks: about +0.25 V for 1 nm of its oxide (Maeng et al., Applied Physics Letters 96, 082905, 2010).", "limits": "There is no silicon channel, gate metal or fixed charge, and the layer was put at the interface by hand. The potentials have no explicit long-range electrostatics. PET-MAD's energies favour large dipoles more than r²SCAN's do, so it probably exaggerates differences between layers. The slab's free faces can set its gap. The melt's height is fixed by an assumed volume for each oxide, which the added thickness mostly repeats.", "note": "This is one small glass. Its step scatters from glass to glass by 0.6 to 1.2 V, depending on the layer, so only the mean of many is a prediction. A state's shares are as our DFT code divides it among the atoms, and another division would give other shares.", "caution": "Some of these results are doubtful; see the notes after them.", "zero_of_the_shifts": "The blank only adds HfO₂ to HfO₂, which should shift nothing, yet its vacuum step lies 0.26 ± 0.05 V from that of the stack with no layer, for an unknown cause. So the zero of these shifts is unsure by about that much, and those from the blank were mostly more negative than the measured ones. This layer's mean shift is negative from the blank and positive from the stack with no layer, so the calculation doesn't show which way it moves a threshold.", "threshold_shift_of_all_cells_V": {"mean": -0.133, "standard_error": 0.073, "cells": 127, "mean_from_the_stack_with_no_layer": 0.135}, "r2SCAN": {"vacuum_step_hafnia_less_silica_eV": -0.53, "slab_gap_eV": 2.963, "highest_filled_state_shares": {"Si": 0.0, "O": 0.95, "Hf": 0.05, "Pm": 0.0, "Ti": 0.0}, "lowest_empty_state_shares": {"Si": 0.0, "O": 0.23, "Hf": 0.02, "Pm": 0.0, "Ti": 0.75}, "threshold_shift_V": -0.863, "largest_force_left_eV_per_angstrom": 0.963, "dopants": {"Pm": {"effective_coordination_number": 5.3, "oxygen_bond_angstrom": 2.349, "share_of_its_oxygens_on_Si": 0.27, "share_of_its_oxygens_on_Hf": 0.73}, "Ti": {"effective_coordination_number": 4.21, "oxygen_bond_angstrom": 1.867, "share_of_its_oxygens_on_Si": 0.29, "share_of_its_oxygens_on_Hf": 0.54}}, "Si_O_Si_bridges": 44, "oxygens_on_one_Si": 8, "O_O_bonds": 0}, "structure_from_the_learned_potentials": {"cell_angstrom": [10.5, 10.5, 29.0], "elements": "Si O O O O O O O O O Si Si O Si O O O O O Si O O Si Si Si O O Si O O O O O Si Si Si Si O O O Si O Si O O Si O Si O O O O O O O Si Si O O Si O Si Si O O Si O O O O O Si Hf Hf O Hf Hf O O O Hf O Hf O O O O O O O O O O O Hf Hf O O O O O O O O O O O Hf O O O Hf O Hf Hf O Hf O O Hf O Hf Hf O O Hf O O Hf O O Hf Hf O Hf O O O Hf O Hf O O Hf O O O Pm Ti O Ti O O O Ti Pm O O O Ti Ti O O O Ti O O", "tags": "01001000000011111010000110011010001111010101011010101011001001100001111011121212221222222221112211222112122112121211121212221112211121211112122111111111111111111111111", "positions_angstrom": [[1.001, 0.464, 6.258], [0.818, 8.864, 9.768], [0.733, 9.462, 5.632], [10.414, 1.648, 5.917], [3.875, 8.16, 11.822], [9.079, 9.995, 8.596], [3.467, 5.588, 7.47], [7.79, 6.24, 5.27], [2.524, 7.428, 5.645], [0.857, 7.606, 7.583], [3.625, 1.691, 6.722], [9.263, 5.832, 5.853], [9.248, 2.317, 12.81], [4.917, 7.073, 11.197], [6.821, 1.629, 12.367], [1.415, 2.1, 12.11], [10.415, 6.487, 9.778], [1.061, 4.887, 7.82], [0.651, 7.78, 12.189], [0.24, 6.236, 8.213], [2.949, 3.075, 7.209], [9.174, 3.035, 7.95], [0.988, 7.881, 5.981], [8.556, 5.232, 11.139], [3.772, 9.731, 11.479], [4.939, 6.402, 5.322], [7.831, 2.153, 5.892], [0.929, 0.604, 11.822], [2.297, 6.651, 10.391], [4.55, 7.909, 7.402], [4.682, 0.2, 12.419], [6.599, 3.22, 7.95], [0.977, 0.293, 7.864], [2.572, 4.368, 8.083], [8.005, 2.626, 11.858], [0.126, 10.18, 9.126], [2.812, 5.193, 10.941], [7.517, 9.073, 10.488], [10.41, 6.859, 5.26], [6.158, 7.358, 12.232], [3.802, 6.824, 6.437], [8.033, 2.416, 10.241], [9.294, 2.764, 6.326], [8.037, 4.865, 9.633], [5.089, 1.95, 6.054], [7.57, 8.118, 11.787], [2.825, 4.17, 9.666], [7.906, 3.385, 8.927], [2.259, 10.172, 11.66], [3.947, 0.714, 7.955], [4.623, 2.966, 12.576], [9.305, 6.053, 7.477], [0.103, 0.667, 10.42], [6.349, 5.993, 7.432], [4.717, 5.649, 13.914], [5.245, 1.644, 11.917], [7.565, 9.588, 8.926], [6.233, 4.165, 5.495], [9.893, 4.544, 11.648], [6.339, 5.727, 5.825], [6.504, 0.295, 8.7], [4.972, 0.555, 9.181], [0.904, 7.496, 10.647], [2.498, 0.951, 5.81], [7.126, 8.416, 7.907], [6.422, 2.822, 6.363], [9.533, 4.225, 5.601], [2.011, 4.663, 12.208], [5.548, 7.214, 9.717], [5.03, 1.745, 10.297], [4.362, 9.787, 9.977], [5.906, 7.376, 8.137], [3.59, 5.633, 18.487], [7.124, 0.138, 17.664], [2.088, 6.997, 14.522], [8.773, 7.062, 23.311], [5.199, 8.29, 19.66], [1.769, 8.316, 21.726], [4.173, 7.804, 17.876], [1.772, 0.341, 21.921], [3.522, 9.728, 22.21], [5.272, 8.316, 21.728], [1.553, 2.599, 16.267], [0.025, 5.912, 23.734], [3.522, 3.105, 23.682], [8.772, 5.589, 21.925], [0.022, 8.352, 23.683], [5.27, 3.065, 21.725], [7.018, 3.104, 23.681], [7.021, 8.354, 23.686], [3.523, 0.665, 23.735], [3.223, 4.118, 19.754], [1.164, 3.956, 17.74], [2.452, 9.673, 15.086], [3.522, 4.477, 22.21], [0.022, 9.727, 22.213], [6.911, 9.585, 19.786], [1.898, 9.317, 17.886], [0.022, 3.104, 23.679], [7.021, 0.665, 23.74], [1.772, 3.067, 21.725], [7.339, 1.36, 16.133], [3.375, 5.369, 16.476], [3.523, 5.914, 23.737], [8.79, 4.299, 18.044], [8.771, 8.316, 21.728], [5.274, 0.34, 21.921], [0.394, 0.204, 18.186], [7.243, 4.308, 20.139], [5.271, 5.591, 21.922], [6.336, 3.639, 14.68], [7.021, 9.727, 22.215], [6.818, 7.053, 19.965], [1.773, 7.061, 23.308], [3.62, 9.375, 16.668], [7.321, 9.261, 15.723], [7.304, 5.63, 18.654], [8.771, 0.34, 21.926], [0.131, 9.219, 19.935], [5.272, 1.812, 23.309], [3.706, 6.878, 20.103], [8.772, 1.812, 23.31], [5.271, 7.062, 23.311], [7.02, 5.915, 23.735], [7.592, 6.821, 14.973], [1.567, 2.964, 19.564], [0.13, 1.096, 16.369], [0.022, 0.664, 23.736], [1.773, 1.814, 23.308], [5.112, 10.484, 17.385], [5.538, 5.032, 17.994], [2.04, 8.189, 19.633], [7.02, 4.478, 22.21], [10.297, 1.63, 19.518], [0.023, 4.477, 22.209], [9.441, 6.541, 19.357], [3.433, 2.327, 15.953], [0.018, 4.222, 20.047], [8.63, 8.362, 19.536], [1.775, 5.592, 21.918], [8.676, 2.95, 19.593], [3.518, 8.355, 23.68], [8.771, 3.066, 21.726], [1.08, 8.671, 14.014], [0.776, 3.387, 14.564], [3.566, 9.494, 20.098], [2.003, 1.539, 18.212], [5.45, 2.856, 16.638], [10.466, 5.486, 18.256], [7.741, 8.999, 13.131], [5.7, 4.305, 13.252], [0.213, 10.414, 13.102], [9.979, 8.754, 15.191], [9.979, 6.376, 16.702], [8.797, 7.626, 16.156], [8.894, 0.553, 14.595], [4.389, 5.547, 11.321], [9.008, 9.776, 17.968], [4.759, 8.108, 15.258], [3.658, 6.477, 15.109], [0.607, 3.565, 12.777], [1.596, 6.456, 18.635], [8.457, 6.794, 11.517], [7.75, 7.541, 17.705], [6.555, 8.205, 14.526], [7.329, 1.752, 18.772], [7.41, 4.25, 12.052]]}, "structure_after_r2SCAN": {"cell_angstrom": [10.5, 10.5, 29.0], "elements": "Si O O O O O O O O O Si Si O Si O O O O O Si O O Si Si Si O O Si O O O O O Si Si Si Si O O O Si O Si O O Si O Si O O O O O O O Si Si O O Si O Si Si O O Si O O O O O Si Hf Hf O Hf Hf O O O Hf O Hf O O O O O O O O O O O Hf Hf O O O O O O O O O O O Hf O O O Hf O Hf Hf O Hf O O Hf O Hf Hf O O Hf O O Hf O O Hf Hf O Hf O O O Hf O Hf O O Hf O O O Pm Ti O Ti O O O Ti Pm O O O Ti Ti O O O Ti O O", "tags": "01001000000011111010000110011010001111010101011010101011001001100001111011121212221222222221112211222112122112121211121212221112211121211112122111111111111111111111111", "positions_angstrom": [[1.001, 0.464, 6.258], [0.776, 8.859, 9.782], [0.733, 9.462, 5.632], [10.414, 1.648, 5.917], [3.916, 8.194, 11.833], [9.079, 9.995, 8.596], [3.467, 5.588, 7.47], [7.79, 6.24, 5.27], [2.524, 7.428, 5.645], [0.857, 7.606, 7.583], [3.625, 1.691, 6.722], [9.263, 5.832, 5.853], [9.24, 2.223, 12.761], [4.872, 7.068, 11.161], [6.806, 1.604, 12.356], [1.488, 2.047, 12.038], [10.447, 6.462, 9.777], [1.061, 4.887, 7.82], [0.703, 7.673, 12.178], [0.24, 6.236, 8.213], [2.949, 3.075, 7.209], [9.174, 3.035, 7.95], [0.988, 7.881, 5.981], [8.548, 5.188, 11.141], [3.766, 9.763, 11.495], [4.939, 6.402, 5.322], [7.831, 2.153, 5.892], [0.916, 0.588, 11.741], [2.348, 6.663, 10.344], [4.55, 7.909, 7.402], [4.582, 0.312, 12.43], [6.599, 3.22, 7.95], [0.977, 0.293, 7.864], [2.572, 4.368, 8.083], [7.996, 2.605, 11.846], [0.12, 10.177, 9.105], [2.797, 5.184, 10.94], [7.53, 9.043, 10.445], [10.41, 6.859, 5.26], [6.184, 7.293, 12.112], [3.802, 6.824, 6.437], [8.008, 2.404, 10.226], [9.294, 2.764, 6.326], [8.013, 4.862, 9.63], [5.089, 1.95, 6.054], [7.59, 8.064, 11.703], [2.834, 4.163, 9.664], [7.906, 3.385, 8.927], [2.214, 10.086, 11.651], [3.947, 0.714, 7.955], [4.714, 3.096, 12.608], [9.305, 6.053, 7.477], [0.129, 0.723, 10.332], [6.349, 5.993, 7.432], [5.013, 5.933, 14.065], [5.216, 1.73, 11.936], [7.565, 9.588, 8.926], [6.233, 4.165, 5.495], [9.879, 4.464, 11.584], [6.339, 5.727, 5.825], [6.504, 0.295, 8.7], [4.975, 0.589, 9.195], [0.94, 7.474, 10.618], [2.498, 0.951, 5.81], [7.126, 8.416, 7.907], [6.422, 2.822, 6.363], [9.533, 4.225, 5.601], [1.969, 4.678, 12.194], [5.508, 7.188, 9.69], [5.021, 1.791, 10.302], [4.373, 9.823, 10.0], [5.906, 7.376, 8.137], [3.203, 4.889, 17.977], [6.868, -0.505, 17.227], [2.287, 7.571, 14.904], [8.491, 6.411, 22.751], [4.932, 7.723, 19.045], [1.487, 7.665, 21.167], [4.025, 7.207, 17.032], [1.49, -0.31, 21.362], [3.24, 9.077, 21.65], [4.99, 7.665, 21.169], [1.527, 1.82, 15.785], [-0.257, 5.261, 23.175], [3.24, 2.454, 23.122], [8.49, 4.938, 21.365], [-0.26, 7.701, 23.124], [4.988, 2.414, 21.165], [6.736, 2.453, 23.121], [6.739, 7.703, 23.126], [3.241, 0.014, 23.175], [2.987, 3.432, 19.3], [1.076, 3.304, 17.24], [2.037, 10.212, 14.934], [3.24, 3.826, 21.65], [-0.26, 9.076, 21.653], [6.667, 8.965, 19.271], [1.58, 8.688, 17.392], [-0.26, 2.453, 23.12], [6.739, 0.014, 23.18], [1.49, 2.416, 21.166], [6.967, 0.811, 15.688], [3.033, 4.94, 15.908], [3.241, 5.263, 23.178], [8.538, 3.688, 17.459], [8.489, 7.665, 21.169], [4.992, -0.31, 21.361], [0.073, -0.414, 17.67], [6.999, 3.691, 19.568], [4.989, 4.94, 21.362], [6.374, 3.637, 14.778], [6.739, 9.076, 21.655], [6.529, 6.444, 19.422], [1.491, 6.41, 22.749], [3.26, 9.191, 16.182], [7.222, 8.804, 15.476], [7.031, 5.038, 18.11], [8.489, -0.311, 21.366], [-0.152, 8.573, 19.443], [4.99, 1.161, 22.749], [3.481, 6.282, 19.377], [8.49, 1.161, 22.75], [4.989, 6.411, 22.751], [6.738, 5.264, 23.175], [7.538, 6.507, 14.439], [1.314, 2.286, 19.034], [-0.312, 0.658, 15.999], [-0.26, 0.014, 23.176], [1.491, 1.163, 22.749], [4.877, 9.835, 17.252], [5.222, 4.48, 17.512], [1.698, 7.56, 19.097], [6.738, 3.827, 21.65], [10.061, 0.992, 19.026], [-0.259, 3.826, 21.65], [9.172, 5.875, 18.788], [3.484, 1.936, 15.801], [-0.233, 3.57, 19.486], [8.364, 7.689, 19.039], [1.493, 4.941, 21.359], [8.469, 2.369, 19.056], [3.236, 7.704, 23.121], [8.489, 2.415, 21.167], [0.968, 8.733, 13.887], [0.775, 3.142, 14.435], [3.27, 8.827, 19.526], [1.791, 0.817, 17.708], [5.49, 2.334, 16.454], [10.198, 4.845, 17.636], [7.656, 8.982, 13.011], [5.795, 4.412, 13.399], [0.063, 10.36, 12.9], [9.826, 8.488, 14.894], [9.781, 5.862, 16.179], [8.616, 7.22, 15.71], [8.617, 0.27, 14.259], [4.349, 5.559, 11.375], [8.752, 9.107, 17.527], [4.659, 8.426, 14.799], [3.706, 6.461, 15.33], [0.599, 3.472, 12.709], [1.303, 5.82, 18.136], [8.509, 6.764, 11.48], [7.49, 6.917, 17.19], [6.323, 7.914, 14.192], [7.112, 1.19, 18.242], [7.424, 4.225, 12.072]]}, "notes_on_the_results": {"known_limit": "Where our DFT code holds a lanthanide's 4f shell in the core, it uses pslibrary's PAW files with an added f projector. That projector was set by agreement with VASP, so a repeat in VASP isn't wholly independent. "}, "run_times": ["melt and quench of 2 cells with the learned potential PET-MAD, 64 runs (167 atoms): 2,032 to 8,424 s each on 4 vCPUs (AMD EPYC, Intel Xeon).", "r²SCAN relaxation in our DFT code, 128 runs (167 atoms): 123 to 1,285 s each on 16 vCPUs (AMD EPYC, Intel Xeon).", "HSE06 single point in our DFT code, 4 runs (167 atoms): 502 to 1,219 s each on 16 vCPUs (AMD EPYC, Intel Xeon)."]}